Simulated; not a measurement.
{"formula": "GdYCu2O2S2", "space_group": "P4mm", "property": "electric field gradients and quadrupole couplings", "method": {"name": "r²SCAN", "program": "dft", "known_error": "In our tests on 74 crystals, none a known magnet or with a U, 83 quadrupole couplings lay typically 10% from the measured ones, but small ones can be far off, and in four salts with nearly degenerate d orbitals Fe's Mössbauer splittings were mostly 1.6 to 3 times too large."}, "notes": ["The gradients are for atoms at rest. Vzz is the tensor's principal value of largest size. A coupling is the size of eQVzz/h, for the isotope's tabulated quadrupole moment Q (Stone, IAEA, INDC(NDS)-0833, 2021). A site's number counts its element's sites in the structure's order.", "Spin–orbit coupling is left out, which can move the gradients at and beside Gd. In our tests it moved some heavy elements' by next to nothing, and Bi's in Bi₂Se₃ by over half.", "The gradient at Gd is less sure than the known error says: in our tests on three metals, Gd's was 0.4 to 1.6 times the measured one.", "The gradients are those of the magnetic state, whose order, uneven filling of the orbitals or slight distortion can give a site a gradient or an asymmetry that the structure's symmetry forbids. Where it makes a site's atoms differ, the largest is given. An NQR line leaves out the hyperfine field of that order, which would split it.", "The remaining notes are on the crystal's structure and ground state.", "The gap in r²SCAN is typically 20 to 30% too narrow, by our tests.", "r²SCAN can choose the wrong magnetic order, or give one to a crystal that really has none."], "values": {"sites": {"Gd": {"Vzz_1e21_V_per_m2": 11.1, "asymmetry": 0.0, "isotope": "155Gd", "quadrupole_coupling_size_MHz": 340, "highest_NQR_line_MHz": 170}, "Y": {"Vzz_1e21_V_per_m2": 7.17, "asymmetry": 0.0}, "Cu": {"Vzz_1e21_V_per_m2": 0.22, "asymmetry": 0.45, "Vzz_axis": "at right angles to c", "isotope": "63Cu", "quadrupole_coupling_size_MHz": 1.15, "highest_NQR_line_MHz": 0.592}, "O": {"Vzz_1e21_V_per_m2": 1.19, "asymmetry": 0.17, "isotope": "17O", "quadrupole_coupling_size_MHz": 0.738, "highest_NQR_line_MHz": 0.22}, "S1": {"Vzz_1e21_V_per_m2": -0.97, "asymmetry": 0.0, "isotope": "33S", "quadrupole_coupling_size_MHz": 1.62, "highest_NQR_line_MHz": 0.812}, "S2": {"Vzz_1e21_V_per_m2": -0.36, "asymmetry": 0.0, "isotope": "33S", "quadrupole_coupling_size_MHz": 0.602, "highest_NQR_line_MHz": 0.301}}}, "structure": {"cell": {"a": 3.826, "c": 8.363}, "sites": [["Gd", "1a", 0, 0, 0], ["Y", "1b", 0.5, 0.5, 0.2774], ["Cu", "2c", 0.5, 0, 0.6394], ["O", "2c", 0.5, 0, 0.1428], ["S", "1a", 0, 0, 0.468], ["S", "1b", 0.5, 0.5, 0.8123]], "relaxed_in": "r²SCAN", "starting_structure": "a calculated one from the Open Quantum Materials Database"}, "ground_state": {"method": "r²SCAN", "program": "dft", "energy_above_hull_meV_per_atom": 27, "magnetic_order": "antiferromagnetic"}, "notes_on_the_results": {"notes": ["By Löwdin's projections, Cu's d orbitals hold 9.82 electrons, and dxy + dx²−y² − (dxz + dyz)/2 − dz² is 0.00, with z along the axis of Vzz. These counts move charge from anions to cations, so they compare only between sites with like neighbours, and to about 0.03 electron. A positive imbalance makes Vzz more positive, but uneven p orbitals, which aren't counted, often outweigh it."]}, "run_times": {"this_property": ["r²SCAN single point with electric field gradients (16 atoms, 150 k-points, spin-polarised): 88 s on 4 vCPUs (Intel Xeon).", "r²SCAN single point (16 atoms, 150 k-points, spin-polarised): 70 s on 4 vCPUs (Intel Xeon).", "Together these used 11 vCPU-minutes."]}}